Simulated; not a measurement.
{"formula": "Al8SbAs7", "space_group": "F-43m", "property": "a dopant's or impurity's charge states, levels and formation energy", "of": {"defect": "Si on Al's site", "site": ["Al", "16e", 0.13, 0.13, 0.13]}, "series": ["Guests on Al's site in Al8SbAs7 (F-43m)", "Si on Al's site in different crystals"], "results": {"r²SCAN": {"method": {"name": "r²SCAN supercell at one k-point, searched from several starting structures in PBEsol, corrected for its size, and set against HSE06's band edges, with the energies of the states that are stable or nearly so from a larger supercell of 128 atoms at four k-points", "program": "VASP 6.6.1 for the supercells and the alignment of the band edges, and our DFT code for the host's permittivities, gap in HSE06 and competing phases, with our own scripts for the search, the relaxations and the size correction", "known_error": "As it's run here, 16 levels of single donors were 0.12 eV from measured ones on average, or 39% of their mean depth. It gave no value for 4 more, which may be the harder ones. The tests of the method as it's run here weren't blind: the calculation, and our rules for which values count, were refined after results on those cases had been seen, though nothing was fitted to them. With earlier builds and no larger supercell, a blind test missed our pass mark on 20 donors, whose depths were 0.15 eV from measured ones on average (75% of the mean depth). Formation energies were checked only for 8 interstitial 3d metals in Si, and were 0.43 eV (16%) from measured ones on average, and mostly too low.", "formation_energies": "They are VASP's, all lowered by 0.01 eV, which is our DFT code's difference from it on single points at a charge of +1, each with its own elements. That is because VASP's PAW files here are lighter."}, "values": {"host_band_gap_in_HSE06_eV": 1.65, "stable_charges": [1, 0], "transition_levels": [{"charges": "+1/0", "rests_on": "a hydrogen-like model with r²SCAN's band mass", "above_valence_band_eV": 1.62, "below_conduction_band_eV": 0.03, "kind": "shallow donor"}], "formation_energy_with_fermi_level_at_valence_band_top_eV": {"+1": -0.29, "0": 1.33, "-1": 3.53}, "formation_energy_with_fermi_level_in_mid_gap_eV": 0.54, "growth_for_these_energies": {"favours_the_defect": "most", "chemical_potentials_from_elements_at_0_K_eV": {"Si": 0.0, "Al": -0.54}, "in_equilibrium_with": ["the phases into which the crystal would decompose, in its place", "elemental Sb", "elemental Si", "solid AlSb from the Materials Project"]}}, "bader_charges": {"method": "Bader's partition of r²SCAN's density in our DFT code, on VASP's structures and spins, in units of e. They are usually much smaller than formal charges.", "by_the_cell's_charge": {"+1": {"guest": 0.96, "atom_that_it_replaces": 2.07, "nearest_neighbours": [{"element": "Sb", "count": 1, "mean_charge": -1.4, "in_the_perfect_crystal": -1.97}, {"element": "As", "count": 3, "mean_charge": -1.71, "in_the_perfect_crystal": -2.09}]}}}, "second_code": {"method": "Our DFT code repeated the stable states in r²SCAN as single points on VASP's structures and spins, with its own PAW files and its own energies of the elements. It then searched each for a lower electronic state, with the spin free and the atoms held. The structures, the band edges, any change in a larger supercell and any hydrogen-like estimate are taken from the first calculation, so those aren't checked.", "formation_energy_from_the_elements_in_mid_gap": {"VASP_eV": 1.09, "dft_eV": 1.08, "difference_as_percent": -0.8}, "search_by_charge": {"+1": "It found no state more than 0.05 eV lower."}}}, "HSE06": {"method": {"name": "HSE06 supercell at one k-point, with the atoms relaxed from where r²SCAN left them after a search in PBEsol, and corrected for its size, with r²SCAN's changes of energy in a larger supercell of 128 atoms at four k-points", "program": "Our DFT code, after the semilocal runs in VASP 6.6.1, with our own scripts for the search, the relaxations and the size correction", "known_error": "As it's run here, 19 levels of single donors were 0.10 eV from measured ones on average, or 32% of their mean depth. It gave no value for 1 more, which may be the harder ones. The tests of the method as it's run here weren't blind: the calculation, and our rules for which values count, were refined after results on those cases had been seen, though nothing was fitted to them. With an earlier build of VASP, no larger supercell and the atoms held, a blind test missed our pass mark on 20 donors, whose depths were 0.13 eV from measured ones on average (59% of the mean depth)."}, "values": {"host_band_gap_eV": 1.66, "stable_charges": [1, 0], "transition_levels": [{"charges": "+1/0", "rests_on": "a hydrogen-like model with r²SCAN's band mass", "above_valence_band_eV": 1.63, "below_conduction_band_eV": 0.03, "kind": "shallow donor"}]}}, "DD-RSH-CAM": {"method": {"name": "DD-RSH-CAM supercell at one k-point, with the atoms relaxed from where r²SCAN left them after a search in PBEsol, and corrected for its size, with r²SCAN's changes of energy in a larger supercell of 128 atoms at four k-points", "program": "Our DFT code, after the semilocal runs in VASP 6.6.1, with our own scripts for the search, the relaxations and the size correction", "known_error": "As it's run here, 20 levels of single donors were 0.15 eV from measured ones on average, or 50% of their mean depth, and mostly too deep. The tests of the method as it's run here weren't blind: the calculation, and our rules for which values count, were refined after results on those cases had been seen, though nothing was fitted to them. With an earlier build of VASP, no larger supercell and the atoms held, a blind test missed our pass mark on 17 donors, whose depths were 0.19 eV from measured ones on average (79% of the mean depth)."}, "values": {"host_band_gap_eV": 1.78, "stable_charges": [1, 0], "transition_levels": [{"charges": "+1/0", "rests_on": "a hydrogen-like model with r²SCAN's band mass", "above_valence_band_eV": 1.75, "below_conduction_band_eV": 0.03, "kind": "shallow donor"}]}}}, "agreement": "The functionals r²SCAN, HSE06 and DD-RSH-CAM agree that this defect can turn positive (a donor level), and that it is stable at a charge of +1 and 0. A level counts here however deep it is, and needn't dope the crystal. The one level that can be compared is (+1/0): r²SCAN, HSE06 and DD-RSH-CAM make it shallow by the same hydrogen-like model, and differ by under 1% of the gap. These results aren't independent: the hybrids start from r²SCAN's structures and spins, or from each other's, and try no other charge, and r²SCAN takes HSE06's band edges.", "formation_energy_from_the_elements_in_mid_gap": {"about": "The guest comes from its element at 0 K, and any atom that it replaces returns to its own, so no compound limits their chemical potentials. The Fermi level is in the middle of HSE06's gap, and each method has its own lowest charge there. The elements have r²SCAN's structures and magnetic orders in each method, but for weak moments and moves worth under 0.05 eV, and any change that r²SCAN found in a larger supercell is added in each. Unless it's noted otherwise, the r²SCAN and rev-vdW-DF2 values are VASP's, shifted by our DFT code's difference from it on single points in r²SCAN. The HSE06 value comes from the same code and supercells as its levels, with no dispersion forces. The rev-vdW-DF2 value comes from single points in VASP on r²SCAN's structures and spins, at each charge within 0.5 eV of the lowest in r²SCAN. HSE06's and rev-vdW-DF2's formation energies haven't been checked against measurements.", "r²SCAN": {"program": "VASP, shifted towards our DFT code", "charge": 1, "energy_eV": 1.08}, "HSE06": {"program": "our DFT code", "charge": 1, "energy_eV": 1.1, "by_charge_with_fermi_level_at_valence_band_top_eV": {"+1": 0.27}}, "rev-vdW-DF2": {"program": "VASP, shifted towards our DFT code", "charge": 1, "energy_eV": 0.97}, "agreement": {"on_the_sign": "they agree", "spread_eV": 0.13, "spread_as_percent_of_the_mean_size": 12}}, "explaining_quantities": {"about": "These are for the first supercell, and the charges that came out stable, except those whose energy is only an estimate. Each functional relaxes from the last one's structure, and stops once it's predicted to gain under 8 meV more (16 in r²SCAN, after its first step), so distances may be a few hundredths of an Å off its own minimum, or still the last one's. One k-point can split bonds that should be equal, by as much as 6% for a soft centre in a narrow gap, and so a splitting of that size doesn't show a real distortion. A guest's move off its site may be false too. Orbitals are Kohn–Sham ones at the supercell's one k-point, which misses the band edges, and count from that functional's own valence-band top with no correction for the cell's charge, so they aren't transition levels. The nearest atoms needn't all be bonded.", "host_band_edges_on_r²SCAN's_structure_with_the_mean_potentials_aligned": {"r²SCAN": {"valence_band_top_eV": 0.0, "conduction_band_bottom_eV": 1.37}, "HSE06": {"valence_band_top_eV": -0.25, "conduction_band_bottom_eV": 1.4}}, "host_static_permittivity_in_r²SCAN_principal_values": [10.5, 10.5, 10.5], "r²SCAN": {"moments_and_shares": "within VASP's atomic spheres", "nearest_atoms_of_the_replaced_atom_Å": {"As": [2.46, 2.46, 2.46], "Sb": [2.59]}, "by_charge": {"+1": {"no_atom_moved_in_this_functional": true, "nearest_atoms_Å": {"As": [2.4, 2.4, 2.4], "Sb": [2.54]}, "guest_off_its_site_Å": 0.04, "largest_move_of_a_host_atom_Å": 0.07, "the_cell's_moment_μB": 0, "highest_filled_orbital": {"eV": -0.22, "percent_on_the_guest": 0}, "lowest_empty_orbital": {"eV": 1.75, "percent_on_the_guest": 6}}}}, "HSE06": {"moments_and_shares": "Hirshfeld's and Voronoi's, in our DFT code", "nearest_atoms_of_the_replaced_atom_Å": {"As": [2.46, 2.46, 2.46], "Sb": [2.58]}, "by_charge": {"+1": {"nearest_atoms_Å": {"As": [2.39, 2.39, 2.4], "Sb": [2.54]}, "guest_off_its_site_Å": 0.02, "largest_move_of_a_host_atom_Å": 0.07, "the_cell's_moment_μB": 0, "highest_filled_orbital": {"eV": -0.24, "percent_on_the_guest": 1}, "lowest_empty_orbital": {"eV": 2.06, "percent_on_the_guest": 4}}}}, "DD-RSH-CAM": {"moments_and_shares": "Hirshfeld's and Voronoi's, in our DFT code", "nearest_atoms_of_the_replaced_atom_Å": {"As": [2.46, 2.46, 2.46], "Sb": [2.58]}, "by_charge": {"+1": {"nearest_atoms_Å": {"As": [2.39, 2.39, 2.4], "Sb": [2.54]}, "guest_off_its_site_Å": 0.02, "largest_move_of_a_host_atom_Å": 0.07, "the_cell's_moment_μB": 0, "highest_filled_orbital": {"eV": -0.24, "percent_on_the_guest": 1}, "lowest_empty_orbital": {"eV": 2.18, "percent_on_the_guest": 3}}}}}, "structure": {"host": {"relaxed_in": "r²SCAN", "relaxed_by": "our DFT code", "cell": {"a": 11.485}, "sites": [["Al", "16e", 0.13, 0.13, 0.13], ["Al", "16e", 0.6246, 0.6246, 0.6246], ["Sb", "4a", 0, 0, 0], ["As", "4b", 0.5, 0.5, 0.5], ["As", "24g", 0.5005, 0.25, 0.25]], "starting_structure": "an ordered model of a disordered alloy, made by putting other elements into a structure from the Materials Project or the Crystallography Open Database and relaxing it with the learned potential PET-OMat"}, "defect_in_r²SCAN": {"supercell_vectors_Å": [[0.0, 11.485, 0.0], [-11.485, 0.0, 0.0], [0.0, 0.0, 11.485]], "the_16_nearest_atoms_from_the_guest_by_charge_Å": {"+1": [["As", 1.35, -1.43, 1.37], ["As", -1.43, 1.35, 1.37], ["As", 1.37, 1.36, -1.43], ["Sb", -1.48, -1.48, -1.45], ["Al", 0.05, 2.76, 2.77], ["Al", 2.76, 0.05, 2.77], ["Al", 2.77, 2.77, 0.06], ["Al", -2.9, 2.83, -0.07], ["Al", 2.83, -2.9, -0.07], ["Al", -0.07, 2.83, -2.9], ["Al", 2.84, -0.07, -2.9], ["Al", -0.08, -2.91, 2.84], ["Al", -2.91, -0.08, 2.84], ["Al", 0.04, -2.98, -2.97], ["Al", -2.98, 0.04, -2.97], ["Al", -2.99, -2.99, 0.06]]}}}, "notes": {"on all the methods": ["Charges from +1 to −1 were calculated, in a supercell of 64 atoms whose images lie 11.5 Å apart. There, at one mean-value k-point, away from Γ, VASP relaxed 29 defect structures with PBEsol, and then, with r²SCAN, the best at each charge that the defect held. A relaxation stops, often at its first step in the second functional, once it is predicted to gain under 4 meV more in the first or 8 meV in the second (16 after its first step), and that gain is counted. One that runs out of steps may have up to 50 meV left. The size correction (after Kumagai and Oba) uses a static permittivity of 10.5. Of the structures in PBEsol, 4 began from random distortions on the reported site, at a charge of +1. Where PBEsol left other forms near the best there, the lowest few were relaxed in r²SCAN too. Last, one in PBEsol began from the best structure of a nearby charge. That stage found no clearly lower state that is counted. Each of two sites of Al had its own search through the charges. The numbers here are for the site Al1, on which the defect costs least in r²SCAN, to within 0.05 eV, at a charge of +1.", "The levels on the other site are only for information, and are from r²SCAN's energies in the first supercell, counted from HSE06's valence-band top. On Al2 it costs 0.40 eV more in mid-gap, and has (+1/0) shallow, about 0.034 eV from the conduction-band bottom by a hydrogen-like model.", "Only the nearest neighbours are listed, so longer bonds may be left out.", "An element's sites are numbered in the order in which the structure lists them.", "Every value leaves out spin–orbit coupling, which in r²SCAN narrows the host's gap by 0.13 eV (9%).", "The host was relaxed with its symmetry kept. On a coarser k-mesh that both codes took, VASP's gap with the supercell's PAW files differs from our DFT code's in HSE06 by +0.020 eV (+1.2%), and in DD-RSH-CAM by +0.085 eV (+4.8%). The conduction-band bottom is set by our DFT code's gap, so depths below it from VASP's cells would change by as much against VASP's own.", "DD-RSH-CAM's share of exact exchange comes from the electronic permittivity in r²SCAN, and wasn't made self-consistent. Fitted to the screening in the random-phase approximation on r²SCAN's bands, its inverse range is 1.18 Å⁻¹.", "The search can still miss a lower structure. In 91 settled defects of a random sample, twelve further random starting structures at each charge that they held lowered the least energy at some Fermi level by over 0.1 eV in 11, in r²SCAN's first supercell. The median of those falls was 0.4 eV (17% of the gap), and the largest 1.9 eV. Counting unstable charges too, 27 of 424 states fell by over 0.1 eV. This record's values include no such further random structures.", "To scale any error here, 0.1 eV is 6% of this crystal's gap in HSE06. The tests and other runs of ours that the methods' notes cite mostly used earlier builds of the programs."], "on r²SCAN": ["Aligned by the mean electrostatic potential, HSE06's valence-band top lies 0.25 eV below r²SCAN's, and its conduction-band bottom 0.03 eV above r²SCAN's, whose gap is 1.37 eV with the supercell's settings. Unless it is said below, a deep level stays put while those edges move, so its depth changes by that edge's shift.", "With r²SCAN, VASP also relaxed the states that are stable or nearly so in a larger supercell, of 128 atoms whose images lie 16.2 Å apart, and corrected them likewise. That changed their energies by +0.01 eV at +1. In that cell they and the perfect crystal were last relaxed with four k-points in place of one, which by itself changed their energies by up to 0.01 eV. The results include those changes, while the structures are the first cell's. Any other charge takes the change of the nearest one that was repeated. Counting from the valence-band top, the first cell alone gave (+1/0) shallow, about 0.034 eV from the conduction-band bottom by a hydrogen-like model.", "The level (+1/0) is shallow: no deeper state of its electron was found by a search that began in PBEsol, and a hydrogen-like model with a calculated band mass of 0.28 free-electron masses binds it by roughly 0.034 eV. No negative state was found to be stable in the gap (though the crossing (+1/−1) lies only 0.26 eV inside the conduction band).", "At a charge of +1, it has 3 As at 2.40 Å and 1 Sb at 2.54 Å, where Al had 3 As at 2.46 Å and 1 Sb at 2.59 Å.", "At a charge of −1 it or the atoms near it can rearrange, but the best such structure that was found misses being stable by 0.54 eV where it comes nearest: it has 3 As at 2.42 Å and 1 Al at 2.92 Å, where Al had 3 As at 2.46 Å and 1 Sb at 2.59 Å (of which 1 Sb is now 3.47 Å away), and lies 1.2 Å off the site.", "These energies put the crystal 20 meV per atom above its competing phases of other formulas, which is within the functional's error, so it is taken as level with them, which narrows the chemical potentials' range or fixes them.", "With the Fermi level less than 0.29 eV above the valence-band top its energy is below zero, so it would form until it had pushed the Fermi level back.", "The chemical potentials rest on energies at 0 K in r²SCAN, by our DFT code, of the elements, the host and any competing phases, each relaxed within its symmetry and searched for lower magnetic states in small cells. Those phases were picked from lists of known and predicted crystals by earlier calculations and learned potentials' estimates, so one may have been missed. Unmeasured cells that seem to be only the host with a little of the guest weren't counted."], "on HSE06": ["Our DFT code then relaxed the perfect cell and three of the defect's structures in HSE06, on the same lattice. The perfect cell's atoms moved by up to 0.01 Å, which gained 0.00 eV, and the defect's structures were given the same moves beforehand. The valence-band top and the gap of 1.66 eV are HSE06's by our DFT code for the crystal's own cell, whose atoms were relaxed likewise, but on a k-mesh and with its symmetry kept. That widened the gap by 0.01 eV.", "At each structure's end our DFT code searched for a lower electronic state, with the net spin free. The atoms were held in that search, so it can miss a state that is lower only once they have moved. For the states that count it found none more than 0.03 eV lower.", "With r²SCAN, VASP also relaxed the states that are stable or nearly so in a larger supercell, of 128 atoms whose images lie 16.2 Å apart, and corrected them likewise. That changed their energies by +0.01 eV at +1. In that cell they and the perfect crystal were last relaxed with four k-points in place of one, which by itself changed their energies by up to 0.01 eV. HSE06 wasn't run in that cell, and its energies at those charges are given the same changes. Any other charge takes the change of the nearest one that was repeated.", "As the Fermi level rises through the gap, the defect's charge goes from +1 to 0. (+1/0) is shallow: no deeper state of its electron was found, and a hydrogen-like model with a calculated band mass of 0.28 free-electron masses binds it by roughly 0.034 eV. No negative state was found to be stable in the gap (though the crossing (+1/−1) lies only 0.22 eV inside the conduction band).", "Counting from the valence-band top, the study from r²SCAN's energies, in HSE06's gap of 1.65 eV on r²SCAN's structure, has (+1/0) shallow, about 0.034 eV from the conduction-band bottom by a hydrogen-like model.", "At a charge of +1, it has 3 As at 2.39 Å and 1 Sb at 2.54 Å, where Al had 3 As at 2.46 Å and 1 Sb at 2.58 Å.", "At a charge of −1 it can rearrange, but the best such structure that was found misses being stable by 0.47 eV where it comes nearest: it has 3 As at 2.41 Å and 1 Al at 2.91 Å, where Al had 3 As at 2.46 Å and 1 Sb at 2.58 Å (of which 1 Sb is now 3.41 Å away), and lies 1.2 Å off the site.", "In HSE06 some of the charge is in a band at a charge of 0, so that state is left out.", "The defect's own relaxation in HSE06 gained 0.00 eV at +1 and 0.02 eV at −1.", "These further numbers aren't settled. A state at a charge of 0 isn't counted, since some of the charge is in a band. If it is counted, then by HSE06's own states, at +1, 0 and −1, (+1/0) lies 0.15 eV inside the conduction band. The energy of so spread an electron depends on the cell. At its one k-point, the perfect crystal's lowest empty level lies 0.49 eV above the conduction-band bottom, and the electron gains up to 0.09 eV by exchange with itself.", "A shallow level's depth isn't the hybrid's own, since the model takes the mass and permittivity that the study in r²SCAN used."], "on DD-RSH-CAM": ["Our DFT code then relaxed the perfect cell and three of the defect's structures in DD-RSH-CAM, on the same lattice. The perfect cell's atoms moved by up to 0.01 Å, which gained 0.00 eV, and the defect's structures were given the same moves beforehand. The valence-band top and the gap of 1.78 eV are DD-RSH-CAM's by our DFT code for the crystal's own cell, whose atoms were relaxed likewise, but on a k-mesh and with its symmetry kept. That hardly changed the gap. DD-RSH-CAM's share of exact exchange falls from 100% at short range to 12% at long range, which is the inverse of the crystal's electronic permittivity, and is half way between at 0.4 Å.", "At each structure's end our DFT code searched for a lower electronic state, with the net spin free. The atoms were held in that search, so it can miss a state that is lower only once they have moved. For the states that count it found none more than 0.03 eV lower.", "With r²SCAN, VASP also relaxed the states that are stable or nearly so in a larger supercell, of 128 atoms whose images lie 16.2 Å apart, and corrected them likewise. That changed their energies by +0.01 eV at +1. In that cell they and the perfect crystal were last relaxed with four k-points in place of one, which by itself changed their energies by up to 0.01 eV. DD-RSH-CAM wasn't run in that cell, and its energies at those charges are given the same changes. Any other charge takes the change of the nearest one that was repeated.", "As the Fermi level rises through the gap, the defect's charge goes from +1 to 0. (+1/0) is shallow: no deeper state of its electron was found, and a hydrogen-like model with a calculated band mass of 0.28 free-electron masses binds it by roughly 0.034 eV. No negative state was found to be stable in the gap (though the crossing (+1/−1) lies only 0.16 eV inside the conduction band).", "Counting from the valence-band top, the study from r²SCAN's energies, in HSE06's gap of 1.7 eV, has (+1/0) shallow, about 0.034 eV from the conduction-band bottom by a hydrogen-like model.", "At a charge of +1, it has 3 As at 2.39 Å and 1 Sb at 2.54 Å, where Al had 3 As at 2.46 Å and 1 Sb at 2.58 Å.", "At a charge of −1 it can rearrange, but the best such structure that was found misses being stable by 0.35 eV where it comes nearest: it has 3 As at 2.41 Å and 1 Al at 2.92 Å, where Al had 3 As at 2.46 Å and 1 Sb at 2.58 Å (of which 1 Sb is now 3.40 Å away), and lies 1.2 Å off the site.", "In DD-RSH-CAM some of the charge is in a band at a charge of 0, so that state is left out.", "The defect's own relaxation in DD-RSH-CAM gained 0.00 eV at +1 and 0.02 eV at −1.", "These further numbers aren't settled. A state at a charge of 0 isn't counted, since some of the charge is in a band. If it is counted, then by DD-RSH-CAM's own states, at +1, 0 and −1, (+1/0) lies 0.05 eV inside the conduction band. The energy of so spread an electron depends on the cell. At its one k-point, the perfect crystal's lowest empty level lies 0.48 eV above the conduction-band bottom, and the electron gains up to 0.19 eV by exchange with itself.", "A shallow level's depth isn't the hybrid's own, since the model takes the mass and permittivity that the study in r²SCAN used."]}, "run_times": ["HSE06 single point, with a search for lower states, in our DFT code (64 atoms): 121 s on 8 vCPUs (AMD EPYC).", "HSE06 relaxation, with a search for lower states, in our DFT code, 4 runs (64 atoms): 130 to 605 s each on 8 vCPUs (AMD EPYC, Intel Xeon).", "HSE06 band edges of the host in our DFT code (16 atoms): 17 s on 16 vCPUs (AMD EPYC).", "HSE06 relaxation of the host's own cell in our DFT code (16 atoms): 30 s on 8 vCPUs (AMD EPYC).", "HSE06 band edges of the host in our DFT code (16 atoms): 30 s on 8 vCPUs (AMD EPYC).", "DD-RSH-CAM single point, with a search for lower states, in our DFT code (64 atoms): 166 s on 8 vCPUs (AMD EPYC).", "DD-RSH-CAM relaxation, with a search for lower states, in our DFT code, 4 runs (64 atoms): 114 to 758 s each on 8 vCPUs (AMD EPYC, Intel Xeon).", "DD-RSH-CAM band edges of the host in our DFT code (16 atoms): 21 s on 16 vCPUs (AMD EPYC).", "DD-RSH-CAM relaxation of the host's own cell in our DFT code (16 atoms): 45 s on 8 vCPUs (AMD EPYC).", "HSE06 single point of a reference in our DFT code, 2 runs (1 to 2 atoms): 7 to 11 s each on 8 vCPUs (AMD EPYC).", "r²SCAN single point, with a search for lower states, in our DFT code, 2 runs (64 atoms): 60 to 103 s each on 8 vCPUs (Intel Xeon).", "r²SCAN single point of a reference in our DFT code, 2 runs (1 to 2 atoms): 2 s each on 8 vCPUs (AMD EPYC)."]}